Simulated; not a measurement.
{"film": "amorphous Ta₂O₅", "guest": "Na", "method": "Plane-wave PAW DFT in our DFT code, at Γ, in fixed periodic cells with one added atom of the guest. Many starts were proposed by a learned potential, and r²SCAN found every structure here, with a cutoff of 330 eV, coarse grids and a held total spin. Energies are single points at those structures, with a free spin and the program's search for lower electronic states, in r²SCAN, r²SCAN+rVV10 and PBEsol at 570 eV, and in HSE06 and DD-PBE0 at 510 eV. (The cutoffs are smooth, and the program's warnings quote their upper ends, 10% higher.) Another method may prefer another site, spin or path than r²SCAN's. DD-PBE0 is PBE0 with 1/ε∞ of exact exchange, here 0.23. A full shell with a wide gap was tested for a magnetic state only in r²SCAN. There is no spin–orbit coupling, and no thermal or zero-point term. A cell's highest filled and lowest empty Kohn–Sham levels are given where they lie at the guest, shifted for its images, which can put them outside the gap.", "cells": "The film is modelled by 6 periodic cells, with no surface, which were chosen from 8 for a low energy and a wide gap. First the learned potential PET-MAD-S 1.6 quenched them from the melt at a median rate of about 70 K/ps, with springs to keep hot anions from pairing. r²SCAN, in an earlier build of our DFT code, then aged each by keeping whichever of over 100 local disturbances lowered it, and r²SCAN+rVV10 relaxed it to zero stress. This record uses 3 of them.", "check_against_measurements": "We found no measured energy of solution or charge level to check these against. Ten ions' bonds in silica, two silicate glasses and As₂Se₃ were a mean of 3.7% from those in X-ray absorption, and mostly too long, which missed our mark of 3%. The measured ions have compensating charges nearby, which these lack, and six are in a glass of another composition.", "known_errors": "Cells scatter by a median 0.14 eV, and in 10 trials another seed's first search moved the stablest energy by a mean of 0.15 eV (each about 6% of a typical one), and at worst by 0.65 eV. In cells four times as large, 9 energies at charge +1 moved by a mean of 0.02 eV (about 1%), 16 at +2 by 0.10 eV (2%), and 10 at higher charges by 0.25 eV (5%), and at worst by 0.53 eV. About a tenth of charged sites have a potential that is centred away from the guest, and can be further off. VASP's r²SCAN, at the same structures, differed from 21 energies of solution by a mean of 0.04 eV (1.5%). A search twice as hard found a site over 0.1 eV lower for 16 of 81 charges, and ended that much higher for 3. Real films have rarer and deeper sites, and other defects, than a few small cells do, and their density may differ.", "film_alone": {"atoms_in_a_cell": {"O": 75, "Ta": 30}, "density_g_per_cm3": 7.82, "r²SCAN_permittivity_at_Γ_as_a_median_of_three_cells": {"static": 22.33, "optical": 4.35}, "gap_at_Γ_eV": {"r²SCAN": 3.74, "r²SCAN+rVV10": 3.73, "PBEsol": 3.27, "HSE06": 4.81, "DD-PBE0": 5.39}}, "definitions": "An energy of solution is that of moving one atom from its own crystal (bcc Na, relaxed in each semilocal method on a dense mesh), or from the vacuum, to the lowest site found in a cell. Any electrons go to or from the middle of that method's gap. A real contact sets another Fermi level, and each eV higher adds the charge × 1 eV, so a negative energy needn't mean that the metal dissolves. A charge is the whole cell's, and needn't be the guest's oxidation state. Its images are corrected by Kumagai and Oba's scheme. Charges from 0 to +1 were tried. A learned potential relaxed over 100 starts in a cell, in its voids and its bonds, and at each charge r²SCAN relaxed the lowest few and some others. The guest replaces no atom, so a slow reaction with the film could end lower. A charge has values only if r²SCAN leaves no loose electron, hole or spin in the film in at least half of the cells, though the film's own bonds may take up or give a pair of electrons. A level under 0 or over the gap lies in a band. Two of the film's atoms count as bonded up to 0.33 Å over their covalent radii's sum, unless both are Si, Ge, B or P and they share two or more N, O or C neighbours. A bond is listed as broken or made only if their distance also changes by over 0.5 Å, and a metal's contacts with metals, Si or Ge aren't listed.", "stablest_charge_at_mid-gap": {"r²SCAN": "+1", "r²SCAN+rVV10": "+1", "PBEsol": "+1", "HSE06": "+1", "DD-PBE0": "+1"}, "its_mean_energy_of_solution_eV": {"from_its_crystal": {"r²SCAN": -3.13, "r²SCAN+rVV10": -3.25, "PBEsol": -2.85}, "from_the_free_atom": {"r²SCAN": -4.2, "r²SCAN+rVV10": -4.38, "PBEsol": -4.0, "HSE06": -4.15, "DD-PBE0": -4.14}}, "references'_moments_μB": {"the_free_atom": 1.0}, "methods_agree_on": {"the_sign_from_its_crystal": true, "the_sign_from_the_free_atom": true}, "by_charge": {"+1": {"mean_from_its_crystal_eV": {"r²SCAN": -3.13, "r²SCAN+rVV10": -3.25, "PBEsol": -2.85}, "mean_from_the_free_atom_eV": {"r²SCAN": -4.2, "r²SCAN+rVV10": -4.38, "PBEsol": -4.0, "HSE06": -4.15, "DD-PBE0": -4.14}, "r²SCAN_lowest_sites": {"cell 1": {"from_its_crystal_eV": -3.21, "charge_correction_in_that_eV": 0.1, "film's_bonds_changed": "none", "neighbours_Å": "O 2.36, O 2.43, O 2.49, O 2.51, O 2.66, O 2.78, O 2.79", "guest's_Bader_charge_e": 0.91, "cell's_moment_μB": 0, "atoms_within_3.6_Å_of_the_guest_xyz": "O 0.52 2.05 1.05; O 1.72 0.64 -1.59; O 2.17 -1.03 0.67; O 0.90 -1.98 -1.24; O -1.12 2.20 -0.99; O -2.64 0.16 -0.87; O -1.66 -2.23 -0.15; Ta 2.64 -1.18 -1.44; O -0.51 0.52 -3.22; Ta -2.07 1.36 -2.42; Ta -1.22 3.19 0.70; O -2.04 2.16 1.99; Ta -0.54 -3.16 -1.61; O -0.25 0.77 3.50"}, "cell 2": {"from_its_crystal_eV": -3.3, "charge_correction_in_that_eV": 0.1, "film's_bonds_changed": "none", "neighbours_Å": "O 2.37, O 2.38, O 2.46, O 2.65, O 2.73, O 2.81, O 2.92", "guest's_Bader_charge_e": 0.91, "cell's_moment_μB": 0, "atoms_within_3.6_Å_of_the_guest_xyz": "O -2.03 0.93 -0.79; O 0.00 -2.22 0.86; O 0.10 2.40 -0.52; O 2.44 1.01 0.32; O 1.02 -1.06 -2.30; O -2.30 -0.93 1.32; O 0.93 0.40 2.73; O -1.56 1.69 2.11; O 3.00 -1.19 -0.64; Ta 1.89 2.83 0.00; Ta -2.02 -2.77 0.87; Ta -1.71 2.98 -1.06"}, "cell 3": {"from_its_crystal_eV": -2.87, "charge_correction_in_that_eV": 0.09, "film's_bonds_changed": "none", "neighbours_Å": "O 2.29, O 2.34, O 2.38, O 2.46, O 2.56, O 2.62, O 2.67", "guest's_Bader_charge_e": 0.89, "cell's_moment_μB": 0, "atoms_within_3.6_Å_of_the_guest_xyz": "O 1.26 -1.09 -1.56; O -0.24 1.87 -1.39; O -1.43 0.17 1.89; O 1.25 1.22 1.73; O -2.33 -0.64 -0.84; O -0.61 -2.46 0.67; O 1.34 -1.16 2.00; Ta 0.12 0.17 3.11; O -0.60 2.94 0.91; Ta -2.03 -2.44 -0.51; Ta -1.77 2.69 -0.54; Ta 2.94 0.01 1.54; O -0.27 0.22 -3.43; Ta 0.26 -1.48 -3.13; O 3.43 -0.71 -0.08"}}}}, "charges_with_no_value": {"0": "In r²SCAN an electron lies in the film, away from the guest, in most or all of the cells."}, "run_times": ["the guest's starting places, by geometry alone, 3 runs: 5 to 6 s each on 4 vCPUs (AMD EPYC).", "relaxations with a learned potential, and not DFT, 12 runs (106 atoms): 6 to 20 s each on one shared H100.", "relaxations at each charge, in r²SCAN at the searches' cutoff, in our DFT code, 3 runs (106 atoms): 442 to 795 s each on 8 vCPUs (AMD EPYC, Intel Xeon).", "single points in r²SCAN, then r²SCAN+rVV10, then PBEsol, with the search for lower states, in our DFT code, 6 runs (105 to 106 atoms): 105 to 214 s each on 8 vCPUs (AMD EPYC).", "single points in HSE06, then DD-PBE0, with the search for lower states, in our DFT code, 6 runs (105 to 106 atoms): 15 to 23 s each on one H200.", "relaxations of the film with the guest taken out, in r²SCAN at the searches' cutoff, in our DFT code, 3 runs (105 atoms): 45 to 90 s each on 4 vCPUs (AMD EPYC, Intel Xeon).", "the free atom in r²SCAN, in our DFT code (1 atoms): 24 s on 8 vCPUs (AMD EPYC).", "the free atom in r²SCAN+rVV10, in our DFT code (1 atoms): 30 s on 8 vCPUs (AMD EPYC).", "the free atom in PBEsol, in our DFT code (1 atoms): 10 s on 8 vCPUs (AMD EPYC).", "the free atom in HSE06, in our DFT code (1 atoms): 23 s on 8 vCPUs (AMD EPYC).", "the free atom in DD-PBE0, in our DFT code (1 atoms): 22 s on 8 vCPUs (AMD EPYC).", "the guest's own crystal, relaxed in r²SCAN, in our DFT code (1 atoms): 10 s on 8 vCPUs (AMD EPYC).", "the guest's own crystal, relaxed in r²SCAN+rVV10, in our DFT code (1 atoms): 10 s on 8 vCPUs (AMD EPYC).", "the guest's own crystal, relaxed in PBEsol, in our DFT code (1 atoms): 8 s on 8 vCPUs (AMD EPYC)."]}